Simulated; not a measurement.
{"material": "amorphous P₀.₈B₀.₂O₁.₆₇N₀.₄₂ on 4H-SiC", "family": "amorphous insulators on GaN and silicon carbide", "design": {"channel": "4H-SiC", "host": "P", "guest": "B", "share": 0.2, "nitrogen": 0.2}, "what": "one cell of amorphous P₀.₈B₀.₂O₁.₆₇N₀.₄₂", "formula": "B7N15O58P28", "method": "Quenched from the melt with the learned potential PET-MAD, which also gave the vibrations, and relaxed with its cell in r²SCAN (our DFT code). The gap with vibrations is from one snapshot, so its difference from the gap at rest is noisy. A gap is at Γ. It passes over one filled level for every 20 anions, and up to as many empty ones that are spread over fewer than ten atoms. The optical permittivity is from r²SCAN in VASP.", "check_against_measurements": {"summary": "Barriers for holes were compared with 18 photoemission values from three groups, mostly of simple oxides on GaN. A change of insulator within one group's values was 0.63 eV off, against 1.03 eV for predicting no change, but among the metal oxides alone it was hardly better than predicting no change. Barriers for electrons failed the same check (1.6 eV off, no better than no change), and oxynitrides, the interface's own dipole and the other properties are unchecked.", "properties": {"barrier for holes": {"bar": "missed, with an error in a change of 0.63 eV, where 0.5 was allowed and predicting no change gives 1.03", "least_change_taken_as_resolved": "0.65 eV"}}, "failed": {"barrier for electrons": "an error in a change of 1.63 eV, against a bar of 0.50 and 1.60 for predicting no change"}}, "known_limit": "Against 12 measured cases on GaN and SiC, ten of this method's conduction edges were within about 0.8 eV, as often high as low. MgO's was about 3 eV too low, and that of an oxide of Al and Ti 1.5 eV too high. So a change in the barrier for electrons between insulators was no better than predicting none.", "caveats": ["By our own rule, a cell is partly crystallised if its cations' strongest Bragg peak is over half a perfect crystal's. Glassy ones have 0.15 to 0.4 of it, and some lie between.", "The hybrid's gaps of these glasses can miss those of real films by about 2 eV either way. Silica's is 9.9 eV against a measured 8.9 (Afanas'ev and Stesmans, 2000), and MgO's barriers on GaN are 2.3 eV for holes and 0.1 for electrons, against a measured 1.2 and 2.8 (Supardan and colleagues, 2019)."], "quench_ps": 14.4, "partly_crystallised": false, "density_g_cm3": 2.035, "optical_permittivity_zz": 2.268, "gap_ev": {"r2scan": 5.345, "hse06": 6.456, "dielectric_dependent_pbe0": 9.225, "dielectric_dependent_pbe0_with_vibrations": 8.238}, "cations": {"B": {"anions_around": 3.143, "median_bond_angstrom": 1.392}, "P": {"anions_around": 4.0, "median_bond_angstrom": 1.58}}, "largest_force_left_ev_angstrom": 0.046, "structure_from_learned_potential": {"lattice_angstrom": [[11.934, 0.0, 0.0], [0.0, 11.934, 0.0], [0.0, 0.0, 11.934]], "sites_fractional": [["P", 0.8802, 0.1334, 0.2292], ["B", 0.5716, 0.452, 0.2284], ["P", 0.9871, 0.4121, 0.3142], ["N", 0.1369, 0.6293, 0.9433], ["P", 0.9702, 0.9709, 0.5336], ["O", 0.9028, 0.1914, 0.3326], ["P", 0.1711, 0.6185, 0.0684], ["O", 0.3784, 0.6457, 0.4939], ["N", 0.2095, 0.4247, 0.8636], ["O", 0.1415, 0.8365, 0.8015], ["O", 0.1116, 0.5078, 0.1166], ["P", 0.7918, 0.8321, 0.8016], ["O", 0.3716, 0.5215, 0.747], ["O", 0.9871, 0.4798, 0.8702], ["O", 0.9148, 0.6175, 0.4489], ["O", 0.0214, 0.7093, 0.6778], ["O", 0.9521, 0.8058, 0.2196], ["O", 0.6341, 0.79, 0.0673], ["B", 0.1567, 0.1292, 0.7547], ["P", 0.5091, 0.2218, 0.2303], ["B", 0.0788, 0.1629, 0.5774], ["P", 0.2693, 0.3495, 0.9641], ["O", 0.2799, 0.0942, 0.0302], ["N", 0.2281, 0.7412, 0.6279], ["P", 0.1311, 0.6516, 0.6293], ["N", 0.2649, 0.3746, 0.6448], ["N", 0.9532, 0.3975, 0.4397], ["P", 0.6483, 0.5567, 0.4343], ["P", 0.6734, 0.1249, 0.0944], ["O", 0.2429, 0.9982, 0.4099], ["O", 0.6755, 0.4284, 0.165], ["O", 0.5538, 0.7684, 0.5219], ["N", 0.5729, 0.2007, 0.113], ["O", 0.7707, 0.9337, 0.7159], ["O", 0.3353, 0.9005, 0.7335], ["O", 0.2327, 0.0641, 0.6952], ["O", 0.0291, 0.0885, 0.5105], ["P", 0.0405, 0.619, 0.4142], ["O", 0.1488, 0.2418, 0.5215], ["P", 0.8571, 0.8973, 0.2185], ["P", 0.4865, 0.6549, 0.5497], ["O", 0.285, 0.4337, 0.2076], ["N", 0.5715, 0.5516, 0.5391], ["O", 0.8435, 0.0168, 0.546], ["N", 0.2999, 0.6194, 0.1002], ["P", 0.8683, 0.2439, 0.0089], ["P", 0.2267, 0.9899, 0.2901], ["O", 0.9264, 0.1913, 0.1187], ["O", 0.7406, 0.8399, 0.529], ["O", 0.0418, 0.5394, 0.3097], ["O", 0.3669, 0.4274, 0.0141], ["P", 0.1618, 0.3921, 0.1626], ["O", 0.8741, 0.492, 0.6235], ["O", 0.0877, 0.7271, 0.3534], ["O", 0.4767, 0.6842, 0.6852], ["O", 0.8242, 0.8962, 0.0896], ["O", 0.7508, 0.1148, 0.2026], ["O", 0.4947, 0.6179, 0.8924], ["N", 0.1835, 0.315, 0.0575], ["O", 0.3545, 0.0594, 0.8517], ["O", 0.5231, 0.1449, 0.3235], ["P", 0.0157, 0.8338, 0.7379], ["O", 0.1078, 0.7117, 0.1395], ["O", 0.7554, 0.1692, 0.0007], ["P", 0.3636, 0.5072, 0.1233], ["P", 0.7032, 0.8822, 0.0318], ["P", 0.2554, 0.4635, 0.739], ["N", 0.017, 0.9281, 0.6495], ["O", 0.3347, 0.2527, 0.9127], ["O", 0.9352, 0.2361, 0.9092], ["O", 0.3741, 0.2122, 0.182], ["O", 0.7367, 0.9003, 0.9081], ["O", 0.5166, 0.3478, 0.2599], ["B", 0.2841, 0.1366, 0.9099], ["P", 0.0976, 0.5294, 0.865], ["P", 0.2549, 0.8004, 0.74], ["O", 0.98, 0.8991, 0.4345], ["O", 0.8291, 0.5698, 0.1031], ["N", 0.1537, 0.8961, 0.2328], ["O", 0.3426, 0.9984, 0.2104], ["O", 0.7654, 0.8855, 0.2962], ["N", 0.1173, 0.5896, 0.5143], ["N", 0.1521, 0.554, 0.7302], ["O", 0.8274, 0.3632, 0.0443], ["O", 0.3209, 0.7178, 0.8224], ["O", 0.7283, 0.7324, 0.7722], ["P", 0.8754, 0.4864, 0.5024], ["B", 0.664, 0.7652, 0.4904], ["B", 0.312, 0.0128, 0.7592], ["P", 0.4266, 0.6373, 0.7947], ["N", 0.0833, 0.3431, 0.2547], ["O", 0.6314, 0.0212, 0.5798], ["O", 0.7001, 0.6782, 0.4213], ["O", 0.644, 0.0025, 0.0595], ["N", 0.9231, 0.8277, 0.8289], ["O", 0.9295, 0.0104, 0.2215], ["P", 0.7984, 0.4577, 0.1375], ["B", 0.2053, 0.3102, 0.5817], ["O", 0.071, 0.1721, 0.6914], ["O", 0.1729, 0.1479, 0.8649], ["P", 0.0814, 0.7926, 0.2388], ["O", 0.5959, 0.5247, 0.3219], ["P", 0.301, 0.1102, 0.1523], ["P", 0.7335, 0.9575, 0.5911], ["O", 0.4832, 0.517, 0.1612], ["O", 0.875, 0.4143, 0.2406], ["O", 0.7551, 0.4784, 0.4421], ["O", 0.1899, 0.1094, 0.2253]]}, "structure_after_r2scan": {"lattice_angstrom": [[11.57, -0.079, -0.234], [-0.079, 12.319, 0.029], [-0.234, 0.029, 11.921]], "sites_fractional": [["P", 0.875, 0.1359, 0.2269], ["B", 0.5662, 0.4488, 0.2364], ["P", 0.9952, 0.4149, 0.3206], ["N", 0.1253, 0.6234, 0.9386], ["P", 0.9839, 0.9648, 0.5224], ["O", 0.894, 0.1939, 0.3307], ["P", 0.1607, 0.6126, 0.065], ["O", 0.3777, 0.6262, 0.5207], ["N", 0.2027, 0.4242, 0.8599], ["O", 0.1478, 0.8379, 0.8099], ["O", 0.0995, 0.506, 0.1153], ["P", 0.7909, 0.8458, 0.7922], ["O", 0.372, 0.5233, 0.7579], ["O", 0.9734, 0.4787, 0.8555], ["O", 0.9157, 0.6089, 0.4377], ["O", 0.0245, 0.7152, 0.6804], ["O", 0.9525, 0.82, 0.1963], ["O", 0.6227, 0.8138, 0.0389], ["B", 0.1534, 0.1217, 0.7539], ["P", 0.5045, 0.2245, 0.2307], ["B", 0.0883, 0.157, 0.5684], ["P", 0.2613, 0.3503, 0.9641], ["O", 0.2574, 0.1037, 0.0397], ["N", 0.2385, 0.7472, 0.6417], ["P", 0.1368, 0.6608, 0.6336], ["N", 0.2637, 0.3816, 0.644], ["N", 0.9655, 0.399, 0.4464], ["P", 0.6489, 0.5469, 0.4467], ["P", 0.6609, 0.1338, 0.0842], ["O", 0.2655, 0.968, 0.4088], ["O", 0.6732, 0.4291, 0.1779], ["O", 0.5583, 0.7526, 0.5347], ["N", 0.5574, 0.2033, 0.1092], ["O", 0.7739, 0.9367, 0.6966], ["O", 0.3467, 0.9021, 0.761], ["O", 0.2328, 0.0532, 0.7069], ["O", 0.0456, 0.0794, 0.5002], ["P", 0.0451, 0.6216, 0.4101], ["O", 0.1591, 0.238, 0.5192], ["P", 0.855, 0.907, 0.208], ["P", 0.4937, 0.6423, 0.5701], ["O", 0.2833, 0.4348, 0.2069], ["N", 0.5832, 0.5454, 0.5577], ["O", 0.852, 0.0062, 0.5248], ["N", 0.2941, 0.6133, 0.0985], ["P", 0.862, 0.255, 0.0117], ["P", 0.2395, 0.9713, 0.2893], ["O", 0.9219, 0.1937, 0.1183], ["O", 0.747, 0.8304, 0.5169], ["O", 0.0599, 0.5348, 0.3167], ["O", 0.3648, 0.4258, 0.0166], ["P", 0.1563, 0.3944, 0.1608], ["O", 0.8963, 0.5013, 0.6253], ["O", 0.0747, 0.7252, 0.3398], ["O", 0.4919, 0.6749, 0.7044], ["O", 0.8162, 0.9203, 0.0796], ["O", 0.7432, 0.111, 0.1912], ["O", 0.5009, 0.6072, 0.9119], ["N", 0.1715, 0.3218, 0.0549], ["O", 0.351, 0.0626, 0.8732], ["O", 0.534, 0.1527, 0.324], ["P", 0.0214, 0.8371, 0.7358], ["O", 0.0976, 0.7046, 0.1315], ["O", 0.7424, 0.1874, 0.9961], ["P", 0.3611, 0.506, 0.1226], ["P", 0.6951, 0.9049, 0.0106], ["P", 0.2524, 0.4661, 0.7391], ["N", 0.0261, 0.9243, 0.6428], ["O", 0.3249, 0.253, 0.9199], ["O", 0.9296, 0.2528, 0.9135], ["O", 0.3618, 0.2103, 0.1944], ["O", 0.7383, 0.9228, 0.8905], ["O", 0.5063, 0.3472, 0.2557], ["B", 0.2732, 0.1386, 0.9196], ["P", 0.0877, 0.5272, 0.8571], ["P", 0.2658, 0.8022, 0.7562], ["O", 0.9968, 0.8954, 0.4244], ["O", 0.8234, 0.5697, 0.1072], ["N", 0.1704, 0.8791, 0.2229], ["O", 0.3506, 0.9997, 0.207], ["O", 0.7648, 0.8834, 0.2846], ["N", 0.1248, 0.6094, 0.5145], ["N", 0.1501, 0.5571, 0.728], ["O", 0.8241, 0.3676, 0.056], ["O", 0.3328, 0.7176, 0.8364], ["O", 0.7212, 0.7485, 0.7715], ["P", 0.8873, 0.4866, 0.5051], ["B", 0.6661, 0.752, 0.4921], ["B", 0.3131, 0.0104, 0.7803], ["P", 0.4344, 0.6321, 0.8107], ["N", 0.084, 0.3445, 0.2564], ["O", 0.6331, 0.0075, 0.544], ["O", 0.6975, 0.666, 0.4249], ["O", 0.6319, 0.0199, 0.033], ["N", 0.9261, 0.8387, 0.8238], ["O", 0.9284, 0.0177, 0.2238], ["P", 0.7958, 0.4611, 0.145], ["B", 0.2076, 0.3126, 0.5804], ["O", 0.0737, 0.1668, 0.6807], ["O", 0.162, 0.1446, 0.864], ["P", 0.0805, 0.7891, 0.2263], ["O", 0.5847, 0.5095, 0.3396], ["P", 0.2926, 0.1074, 0.1612], ["P", 0.7386, 0.949, 0.5676], ["O", 0.4836, 0.5189, 0.1667], ["O", 0.8769, 0.4239, 0.2503], ["O", 0.7587, 0.4718, 0.452], ["O", 0.1863, 0.0902, 0.2388]]}, "run_times": ["r²SCAN and HSE06 on the channel's crystal in our DFT code (8 atoms): 8 s on 16 vCPUs (Intel Xeon).", "melt, quench and vibrations of the glass with PET-MAD, 6 runs (108 atoms): 973 to 1,247 s each on 4 vCPUs (Intel Xeon).", "r²SCAN relaxation of the glass in our DFT code, 4 runs (108 atoms): 296 to 1,444 s each on 16 vCPUs (AMD EPYC, Intel Xeon).", "levels of the glass in our DFT code, once with HSE06 and twice with dielectric-dependent PBE0, 4 runs (108 atoms): 192 to 356 s each on 16 vCPUs (AMD EPYC, Intel Xeon).", "r²SCAN relaxation of the glass in our DFT code, with no result, 2 runs: 371 to 1,265 s each on 16 vCPUs (AMD EPYC).", "melt and quench of the insulator on the channel with PET-MAD, 10 runs (287 atoms): 872 to 4,203 s each on 16 vCPUs (AMD EPYC, Intel Xeon).", "r²SCAN relaxation of the stack in our DFT code, 10 runs (383 atoms): 335 to 662 s each on 16 vCPUs (Intel Xeon)."]}